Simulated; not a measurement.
{"film": "amorphous InGaZnO₄", "defect": "one added H", "method": "Plane-wave PAW DFT in VASP 6.6.1, with the potentials In_d, Ga_d_GW, Zn, O and H, at 450 eV, in a periodic amorphous cell of about 72 metal atoms, made self-consistent at the one k-point (¼, ¼, ¼). Each run begins with a rough one in PBEsol, which in a charged cell gives a BRMIX warning, as it starts from neutral atoms. Every run is a single point at a structure that r²SCAN relaxed in our DFT code, in a cell that a learned potential had quenched. A defect's structure is a minimum from a search about one site. It needn't be the lowest there, nor its charge the stable one. The cell has one defect for about 100 O, and a uniform background cancels any charge. Its O are matched to the perfect film's by the least movement, which also names any vacant site, and a distance from the defect is from the nearest of that site and its H. r²SCAN and LAK are meta-GGAs, and HSE06 is a screened hybrid. A quadrupole coupling, as NMR sees it, is C_Q = eQV_zz/h, where V_zz is the largest principal value in size of the electric field gradient at the nucleus, with the atoms at rest and no spin. η is that tensor's asymmetry, from 0 to 1, and near 1 the sign of C_Q means little. Q is 2.85783 for ²H, −25.58 for ¹⁷O, 772 for ¹¹⁵In, 107 for ⁷¹Ga and 122 for ⁶⁷Zn, in mb (Pyykkö, Mol. Phys. 116, 1328, 2018), the last good to 8%. The cores are frozen, so their polarisation is left out. The atoms described are any H, any hydroxyl's O, the nearest metal to any H on metal and, where electrons are trapped, the nearby metal or pair of metals whose spheres gain most s electrons in r²SCAN. Beside an H, those must also match the metals that hold the electrons in our DFT code. If that leaves no O or no metal, the most changed one is added, which is that within 4 Å whose 1s level the defect moves most, up or down. In, Ga and Zn count as bonded to O within 2.65, 2.35 and 2.5 Å, and to H within 2.45, 2.2 and 2.25, and H to O within 1.3.", "film's_making": "The film is modelled by 8 cubic, periodic and stoichiometric cells of 168 atoms, with no surface and no hydrogen of their own. A learned potential cooled each from a melt, at 10 K/ps from 1,900 to 700 K, at no pressure. r²SCAN relaxed the cells to zero pressure, though a cube keeps a shear stress of about 1 GPa, and aged them: it put a vacancy (neutral, and +2) or a proton at each O, or a hydride beside each metal atom, relaxed, undid that and relaxed again, and kept any form that was over 0.04 eV lower with no O–O or metal–metal bond. A wider search can still find lower ones. A sputtered or ALD film isn't made so, and its structure may differ.", "known_errors": "Against PySCF's r²SCAN with all electrons in 11 small molecules, the gradients at In, Ga and Zn were on average 10 to 12% too small with the usual potentials, and 2 to 4% with semicore ones, which free the next s and p shells. With either they were about 4% too small at O, and 3% too large at H. In four cells of amorphous InGaZnO₄, semicore potentials raised In's by 10%, Ga's by 9% and Zn's by 4%. No value here is corrected for that. In five defects' cells with the usual potentials, a cutoff of 600 eV or four k-points moved an element's in r²SCAN by under 1% on average. No larger cell was tried, and no second code has repeated a film.", "lab_check": "Against seven measured couplings of Zn, Ga and O in crystalline oxides and hydroxides, r²SCAN's median miss was 20%, which misses our bar of 15%, LAK's 20% and HSE06's 18%. r²SCAN's were 20 to 26% too small at three Ga, 43% at the one Zn, and up to 17% too large at three O. With semicore potentials, which we tried afterwards, its median miss was 18%. We found none at In or H, or in a film.", "series": "Quadrupole couplings: added H atoms in amorphous InGaZnO₄", "cell": {"name": "cell 4, site 162", "atoms_with_no_defect": "In24 Ga24 Zn24 O96", "side_Å": 12.96, "film's_density_g/cm³": 5.84}, "charge": "−1", "hydrogen_is": "a hydroxyl", "atoms_within_4_Å_of_the_defect_or_described_below,_by_their_numbers_in_this_cell,_xyz_in_Å": "H 168: 0.00 0.00 0.00; O 78: -0.47 0.79 0.39; O 83: 0.16 -1.27 -1.06; Zn 56: -2.04 0.77 -0.84; Ga 46: -0.52 0.97 2.22; O 146: 2.74 -0.25 -0.13; Zn 66: 1.93 -1.94 -0.54; Ga 32: 0.24 -0.76 -2.83; O 104: 1.48 0.05 2.61; O 101: 1.32 1.85 -2.01; O 128: -1.00 0.64 -2.92; Ga 43: 2.78 0.73 1.40; In 21: -1.54 -2.54 -1.29; O 91: -1.42 -2.90 0.91; O 98: -2.89 -0.93 -1.45; Zn 50: 2.77 0.63 -1.89; O 156: -1.70 -0.19 2.97; O 96: 1.57 -3.03 1.13; O 162: -2.03 2.69 -1.27; O 119: -2.19 2.23 2.14; O 129: 2.58 2.61 1.12; Zn 69: 1.50 -1.89 2.99; In 12: 1.64 3.44 -0.68; Ga 28: 0.05 2.12 -3.30", "about_this_form": ["In r²SCAN this form's highest filled level lies over the conduction edge or within 0.3 eV of it, so in a larger cell the band may take its electrons.", "Its H is bonded as at charge +1, and metals nearby trap the two further electrons. Except in Ga-rich films with no In, such forms nearly always lie over their site's form at +1 in HSE06, even with the Fermi level at the conduction edge.", "The film doesn't go back once this defect is undone, so its changes include a lasting rearrangement."], "nuclei": [{"nucleus": "²H of atom 168", "is": "a hydroxyl's H", "neighbours_(and_how_many_O_each_metal_has)": "nearest O at 0.995 and 1.66 Å; its O has Ga at 1.84 Å (5 O), Zn at 2.00 Å (5 O)", "C_Q_MHz": {"r²SCAN": 0.207, "LAK": 0.205, "HSE06": 0.208}, "η": {"r²SCAN": 0.09, "LAK": 0.09, "HSE06": 0.09}}, {"nucleus": "¹⁷O of atom 78", "is": "a hydroxyl's O", "neighbours_(and_how_many_O_each_metal_has)": "Ga at 1.84 Å (5 O), Zn at 2.00 Å (5 O); H at 0.995 Å", "from_the_defect_Å": 1.0, "in_the_perfect_film": "Ga at 1.85 Å (4 O), Zn at 2.05 Å (5 O), In at 2.16 Å (5 O), Zn at 2.23 Å (4 O)", "moved_from_there_Å": 0.2, "in_the_perfect_film_in_r²SCAN": {"C_Q_MHz": 2.26, "η": 0.77}, "C_Q_MHz": {"r²SCAN": 5.84, "LAK": 5.64, "HSE06": 6.01}, "η": {"r²SCAN": 0.68, "LAK": 0.75, "HSE06": 0.68}}, {"nucleus": "¹¹⁵In of atom 12", "is": "a metal with a share of the trapped electrons", "neighbours": "O at 2.09, 2.20 and 2.22 Å; nearest metal Zn at 2.91 Å", "from_the_defect_Å": 3.87, "in_the_perfect_film": "O at 2.01, 2.10, 2.16, 2.18 and 2.36 Å; nearest metal Ga at 2.97 Å", "moved_from_there_Å": 1.37, "s_electrons_gained_in_r²SCAN": 0.23, "in_the_perfect_film_in_r²SCAN": {"C_Q_MHz": -253, "η": 0.28}, "C_Q_MHz": {"r²SCAN": 243, "LAK": 248, "HSE06": 259}, "η": {"r²SCAN": 0.28, "LAK": 0.27, "HSE06": 0.28}}], "other_atoms_within_4_Å": {"columns": "the atom (and its neighbours), its distance from the defect in Å, C_Q in MHz in the perfect film in r²SCAN, the same here in r²SCAN, LAK and HSE06, and η here in r²SCAN", "rows": ["O 83 (InGaZn) 1.66 4.00 3.16 3.04 3.28 0.43", "Zn 56 (5 O) 2.34 -23.8 -21.3 -21.8 -21.8 0.79", "Ga 46 (5 O, was 4 O) 2.48 26.3 29.8 30.0 30.8 0.42", "O 146 (GaZn2, was InGaZn2) 2.76 -3.25 5.60 5.25 5.75 0.96", "Zn 66 (4 O) 2.79 23.9 -18.3 -18.5 -19.2 0.80", "Ga 32 (4 O) 2.94 15.7 -13.4 -13.5 -14.1 0.67", "O 104 (Ga2Zn2, was GaZn2) 3.00 3.31 -2.08 -1.95 -2.15 0.80", "O 101 (InGaZn) 3.04 4.89 5.39 5.01 5.57 0.48", "O 128 (InGa2Zn) 3.15 2.96 3.53 3.37 3.67 0.54", "Ga 43 (4 O) 3.19 22.3 -14.7 -14.7 -15.4 0.63", "In 21 (6 O) 3.24 230 232 230 243 0.32", "O 91 (In3Ga, was In2Ga) 3.35 4.40 4.28 3.99 4.50 0.22", "O 98 (In2GaZn) 3.36 0.80 1.01 0.91 1.13 0.60", "Zn 50 (4 O) 3.41 -25.4 31.7 32.2 32.4 0.78", "O 156 (In2Ga) 3.43 3.72 3.62 3.29 3.81 0.78", "O 96 (Ga2Zn2) 3.59 4.09 -2.78 -2.65 -2.92 0.17", "O 162 (InGaZn) 3.60 -3.00 -3.30 -3.18 -3.45 0.72", "O 119 (In3Ga) 3.79 -1.73 -2.09 -1.95 2.19 0.99", "O 129 (InGaZn2) 3.84 1.52 -1.83 -1.72 -1.92 0.61", "Zn 69 (4 O) 3.84 -19.4 -22.0 -22.3 -22.7 0.38", "Ga 28 (4 O) 3.92 20.0 20.1 20.2 20.9 0.59"]}, "run_times": ["r²SCAN ground state, with core levels and field gradients, in VASP, 2 runs (168 to 169 atoms): 758 to 1,881 s each on 16 vCPUs (AMD EPYC, Intel Xeon).", "LAK ground state, with core levels and field gradients, in VASP (169 atoms): 1,008 s on 16 vCPUs (AMD EPYC).", "HSE06 ground state, with core levels and field gradients, in VASP (169 atoms): 3,418 s on 16 vCPUs (Intel Xeon)."]}